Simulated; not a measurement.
{"formula": "CdS", "space_group": "P6_3mc", "property": "relaxed structure and ground state", "method": {"name": "r²SCAN0", "program": "dft", "in_general": "The crystal is relaxed with density functional theory in a plane-wave PAW code, using r²SCAN0, a hybrid of r²SCAN with a quarter of exact exchange, with spin. DFT starts from a learned potential's guess (PET-MAD or PET-OMat) where that lies near the starting structure, and from the starting structure too where the guess goes far. A few collinear magnetic orders are tried wherever a moment survives, and the relaxation keeps the starting symmetry unless such an order lowers it. All this is at 0 K, for perfectly ordered crystals, without zero-point energy, spin–orbit coupling, a Hubbard U or long-range dispersion forces. Here r²SCAN relaxes each crystal first and searches its magnetic orders. r²SCAN0 then relaxes it again on a coarser k-mesh, and its energy is corrected to the usual mesh by the change that r²SCAN shows between the two. In HSE06, where we tested it, that leaves an error of about 2 meV per atom in an insulator, and up to 20 in a metal. Where both functionals give a crystal no moments and a gap of over 0.15 eV, and r²SCAN shows that the coarser mesh displaces its structure, that is corrected in the same way."}, "values": {"volume_Å3_per_atom": 25.13, "density_g_per_cm3": 4.77, "formation_energy_eV_per_atom": -0.89, "band_gap_eV": 3.14, "least_direct_gap_eV": 3.14, "magnetic_order": "none"}, "structure": {"cell": {"a": 4.151, "c": 6.736}, "sites": [["Cd", "2b", "1/3", "2/3", 0], ["S", "2b", "1/3", "2/3", 0.3772]], "relaxed_in": "r²SCAN0", "starting_structure": "a measured one from the Crystallography Open Database", "before_relaxation": {"space_group": "P6_3mc", "cell": {"a": 4.15, "c": 6.737}, "sites": [["Cd", "2b", "1/3", "2/3", 0], ["S", "2b", "1/3", "2/3", 0.375]]}}, "measured": ["Measured at an unlisted temperature: a = 4.150 Å and c = 6.737 Å (Ulrich and Zachariasen, Zeitschrift für Kristallographie, 1925; COD 1011054). Cells that old were often given in kX units, and so may be 0.2% too short. The relaxed volume is the same. In the measured cell, the relaxed fractional coordinates put every atom within 0.01 Å of its measured place."], "notes_on_the_results": {"notes": ["Relaxed CdS: space group P6_3mc, 4 atoms in the primitive cell, 25.13 Å³ per atom, 4.77 g/cm³", "Neighbours: Cd has 4 S at 2.54 Å [CdS₄ tetrahedron]. S has 4 Cd at 2.54 Å.", "Formation energy: −0.890 eV per atom, from hcp Cd (space group P6_3/mmc) and orthorhombic S₈ (space group Fddd).", "Magnetism: no moments.", "r²SCAN had relaxed the crystal to 25.40 Å³ per atom.", "Band gap (r²SCAN0): 3.14 eV, direct, at Γ. On this structure r²SCAN's gap is 1.66 eV, and direct."]}, "run_times": {"this_calculation": ["r²SCAN single point, 4 runs (4 atoms): from 2 s (75 k-points) to 11 s (144 k-points, spin-polarised) on 4 vCPUs (Intel Xeon), summing to 22 s.", "r²SCAN relaxation (4 atoms, 144 k-points, 4 steps): 8 s on 4 vCPUs (Intel Xeon).", "r²SCAN0 relaxation (4 atoms, 75 k-points, 3 steps): 22 s on 16 vCPUs (Intel Xeon).", "r²SCAN single point with band energies, 2 runs (4 atoms, 144 k-points): 2 s (bands at 3 k-points) and 5 s (bands at 64 k-points) on 4 vCPUs (Intel Xeon).", "r²SCAN0 single point (4 atoms, 144 k-points): 9 s on 16 vCPUs (Intel Xeon).", "Together these used 11 vCPU-minutes."]}}